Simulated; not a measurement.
{"step": "Ru(C2H5)Cp(CO)2* → Ru(C2H4)Cp(CO)2* + H*", "covered_by": "NH*, 15 in the cell, or 8.9 a nm²", "abbreviations": {"Cp": "cyclopentadienyl, C5H5"}, "face": "Ru(10-15)", "about": "Part of a network of reactions for the thermal atomic layer deposition of Ru on itself. The slab was cut from the crystal at rev-vdW-DF2's lattice (a = 2.711, c = 4.276 Å), and is 7.2 Å thick, with its lowest 50% of atoms held. It has narrow (0001) terraces, between steps of both close-packed sorts. In rev-vdW-DF2's tests of this slab with Cl, CO and an adatom, a finer k-mesh than the energies' moved an energy of adsorption by up to 0.01 eV (0.6%), a wider cell (where the site was the same) by 0.01 eV (0.6%), and more held layers by 0.13 eV (7.0%), where the percentages are of those energies' mean size.", "method": "Plane-wave PAW DFT in our DFT code. rev-vdW-DF2 made the structures and vibrations, from starts that learned potentials proposed, and r²SCAN+rVV10, optB88-vdW and RPBE are single points on those structures. optB88-vdW is close kin to rev-vdW-DF2, so their agreement shows little. RPBE has no dispersion, so it binds large fragments too weakly, to the slab and to each other. A star marks what is adsorbed. Energies are electronic, with no zero-point energy unless they say so. PET-MAD ran with D3 dispersion. The slab is Ru100, with its lowest 50 atoms held, in a cell of 1.69 nm² by 25 Å, with a dipole correction. Its k-mesh is 2×2 shifted for structures and 2×2 shifted for energies, which are extrapolated from a Gaussian smearing of 0.2 eV. Each energy had a search for lower electronic states. rev-vdW-DF2's also tested for a magnet, and the other methods have spin only where it found one. In a bond or a structure the slab's atoms are marked (s) and the layer's (l), and z is from the slab's highest atom under the layer alone. Atoms count as bonded within 1.22 times the sum of their covalent radii plus 0.1 Å, and hollows of different stacking aren't told apart. Wavenumbers are with the slab held still, so by the reduced mass the stretch of a bond to one of its atoms is too low, by up to about half where that atom is much the lighter. The layer is held still too, so the stretch of a heavy atom's bond to one of its light atoms can be several times too low. The layer's copies are spectators, and whatever the equation names is added to them. Every structure has that same count, which stay whole on the slab but are arranged anew, and its energy is taken against the layer alone, as its own search arranged it, which needn't be the lowest way. What is added can squeeze the spectators into the rest of a small cell, which can cost more than on a wide face at this coverage. Only a metal atom that is added, bare or in a complex, may bond to spectators, and not if one of its ligands is their like. Any other bond to one counts as another species, and so as another step. Whether such a layer would form, or last at a process's temperature, isn't tested here. Each reactant and product is at its lowest found, in a cell of its own with the whole layer. But Ru(C2H5)Cp(CO)2* was sought by landing the free molecule, so a lower form may lie behind a barrier. A path may pass through such a form, and the values still count from the given one.", "the_layer_alone_in_rev-vdW-DF2": {"copies_by_their_bonds": {"N to 3 Ru": 11, "N to 2 Ru": 2, "N to 4 Ru": 2}}, "search": "The learned potential PET-MAD began 18 scans and 40 guesses with the bonds half made, tried tops in 64 further arrangements of the spectators, and refined the lowest. DFT tried 1 of its lowest paths, and a lower one may exist. Moves between sites, of the spectators too, are taken to be faster than the step.", "known_errors": ["Against 15 barriers of small molecules on Ru, Rh, Ir and NiAl, derived from measurements (three are those of functionals that match molecular beams, one of them RPBE), the mean absolute error was 0.41 eV (46% of the mean size) in rev-vdW-DF2, 0.50 (55%) in r²SCAN+rVV10, 0.35 (39%) in optB88-vdW and 0.16 (18%) in RPBE. On average rev-vdW-DF2 put the 7 from the gas 0.56 eV (77%) too low, the 5 splittings on the surface 0.29 eV (31%) too low and the 3 recombinations 0.28 eV (22%) too high. In rev-vdW-DF2, 29 differences between them of over 0.2 eV (0.87 on average) were 58% off, and 86% had the right sign. So rev-vdW-DF2 missed our pass mark (0.2 eV and 25%, with differences under 50% off and 85% right in sign). RPBE met it. Trends between faces are barely tested. No measured case had a halogen, a precursor or a large ligand, or was on Mo or a silicide.", "In all 26 whole reactions that were checked against tabulated enthalpies (of metal halides, carbonyls and RuO₄), all four methods put the way from the gaseous precursor to the film too far uphill, by a mean 1.6 to 1.9 eV a molecule (47% to 57% of the mean size). Their spread doesn't show this error, and how it's shared among the steps is unknown.", "That check is of clean faces. Among spectators only two values were checked, water's binding among O on Ru and CO's barrier to burning among O on Rh (with 0.44 of a layer, against the measured 0.5), and the mean absolute error was 0.18 eV (20% of the mean size) in rev-vdW-DF2, 0.33 (37%) in r²SCAN+rVV10, 0.18 (21%) in optB88-vdW and 0.27 (30%) in RPBE. These are too few for a pass.", "A lower arrangement may exist. A fragment that is no step's reactant has seldom had such a start.", "Of 161 random states and tops on covered faces, a search twice as long from another seed found one lower by over 0.1 eV for 29 (18%), by 1.12 eV at most, and only a higher one for 25. It found one for 1 of the 2 that had none.", "In 14 random cases with no spin in the narrower cells, VASP's r²SCAN+rVV10 gave the saddles' heights over their two ends within 0.008 eV of this program's on average (1.0% of their mean size), and 0.04 eV at worst."], "outcome": "The top is a saddle that was converged on DFT's forces, with a negative curvature along its mode. DFT relaxations from its two sides gave the structures before and after it. Those could stop at 0.05 eV/Å, so either may be a shelf and no true minimum.", "top_above_the_reactants_eV": {"covered": {"rev-vdW-DF2": 0.79, "r²SCAN+rVV10": 0.77, "optB88-vdW": 0.86, "RPBE": 0.97, "range": "0.20 eV, 24% of their mean size (0.09 eV without RPBE)"}}, "top_above_the_free_molecule_eV": {"covered": {"rev-vdW-DF2": -0.84, "r²SCAN+rVV10": -1.28, "optB88-vdW": -0.69, "RPBE": 2.3, "range": "3.58 eV, 280% of their mean size (0.59 eV without RPBE)", "signs": "differ, but only by RPBE's"}, "clean": {"rev-vdW-DF2": -2.29, "r²SCAN+rVV10": -2.82, "optB88-vdW": -2.09, "RPBE": 0.53}}, "rise_of_the_top_from_the_clean_face_eV": {"rev-vdW-DF2": 1.45, "r²SCAN+rVV10": 1.54, "optB88-vdW": 1.4, "RPBE": 1.77, "range": "0.37 eV, 24% of their mean size (0.14 eV without RPBE)", "signs": "agree"}, "entrance": "PET-MAD pressed the molecule through the layer onto the slab and lifted it off in several ways, and DFT relaxed only the highest point of the lowest one or two, with the height of its centre held and springs that keep its bonds from stretching far, which can raise it. A point whose layer then moved by over 0.8 Å is passed over, so the easiest way in may be lower. It lay 3.9 Å from the slab, and at -0.23 eV against the free molecule in rev-vdW-DF2. So no clear barrier over the gas was seen, but the potential may hide one further in.", "rates": {"about": "By transition-state theory, at kT/h over the highest in free energy of the top and the two sides, with no tunnelling, diffusion or count of equivalent paths. Where two fragments meet, a constant is per site, and is to be multiplied by both coverages. The adsorbate's atoms vibrate harmonically on a rigid slab, with imaginary modes and those under 50 cm⁻¹ raised to that, which understates the entropy of what is loosely bound. They leave out the layer's own vibrations and the entropy of its arrangements. The products apart have no energy here, so no rise to them is counted.", "°C": [200, 300, 400], "forward": {"rev-vdW-DF2_zero_point_change_to_the_top_eV": -0.17, "rev-vdW-DF2_prefactor_over_the_top_at_300_°C_per_s": "1.6e+12", "log10_rate_constant_per_s": {"rev-vdW-DF2": [5.6, 6.8, 7.6], "r²SCAN+rVV10": [5.8, 7.0, 7.8], "optB88-vdW": [4.9, 6.2, 7.1], "RPBE": [3.7, 5.2, 6.3], "range": [2.1, 1.8, 1.5], "range_without_RPBE": [0.9, 0.8, 0.7]}}, "from_the_gas": {"about": "Of an ideal gas that is trapped at every collision, and then either leaves or takes this step, on 15 sites a nm². It assumes a free way to where the path begins, which may be a ready hole in the layer, so the real chance may be orders of magnitude lower.", "collisions_per_site_and_s_at_10_Pa": [5100.0, 4600.0, 4300.0], "log10_chance_per_collision_if_the_way_in_is_free": {"rev-vdW-DF2": [0.0, -0.1, -0.5], "r²SCAN+rVV10": [0.0, 0.0, 0.0], "optB88-vdW": [0.0, -0.6, -1.5], "RPBE": [-30.9, -26.8, -23.9], "range": [30.9, 26.8, 23.9], "range_without_RPBE": [0.0, 0.6, 1.5]}}}, "in_rev-vdW-DF2": {"apart": {"Ru(C2H5)Cp(CO)2*": "Ru to 2 Ru; C to 1 Ru; C to 3 Ru; O to 1 Ru"}, "along_the_path": {"before": {"eV_against_the_top_on_the_structures_mesh": -0.82, "parting_C5–H6_Å": 1.1, "bonded": "Ru to 2 Ru; C to 1 Ru; O to 1 Ru (×2); C to 3 Ru"}, "top": {"eV_against_the_top_on_the_structures_mesh": 0.0, "parting_C5–H6_Å": 1.5, "bonded": "Ru to 2 Ru; C to 1 Ru (×2); H to 2 Ru; O to 1 Ru (×2); C to 3 Ru"}, "after": {"eV_against_the_top_on_the_structures_mesh": -0.47, "parting_C5–H6_Å": 2.52, "bonded": "Ru to 2 Ru; C to 1 Ru (×2); H to 3 Ru; O to 1 Ru (×2); C to 3 Ru"}}, "at_the_top": {"bonds_to_the_slab_Å": {"Ru1–Ru(s)": [2.7, 2.96], "C5–Ru(s)": [2.3], "H6–Ru(s)": [1.7, 1.92], "C19–Ru(s)": [1.98], "O20–Ru(s)": [2.22], "C21–Ru(s)": [2.19, 2.21, 2.41], "O22–Ru(s)": [2.28]}, "own_bonds_Å": {"Ru1–C2": 2.19, "C2–C5": 1.52, "Ru1–C9": 2.31, "Ru1–C11": 2.26, "C9–C11": 1.42, "Ru1–C13": 2.25, "C11–C13": 1.44, "Ru1–C15": 2.31, "C13–C15": 1.42, "Ru1–C17": 2.33, "C9–C17": 1.43, "C15–C17": 1.43, "Ru1–C19": 1.98, "C19–O20": 1.23, "Ru1–C21": 1.96, "C21–O22": 1.25}, "bader_charge_e": -1.11, "bader_charges_e": {"Ru1": 0.71, "C2": -0.12, "C5": -0.13, "C9": -0.09, "C11": -0.11, "C13": -0.11, "C15": -0.09, "C17": -0.11, "C19": 0.56, "O20": -1.14, "C21": 0.43, "O22": -1.12}, "work_function_eV": {"the_layer_alone": 3.31, "with_it": 3.41}, "wavenumbers_cm-1": "714i 53 69 83 109 115 142 145 181 190 231 243 267 302 310 331 347 390 395 434 452 468 480 500 535 572 574 624 717 767 777 788 815 817 833 863 869 972 982 997 1005 1039 1045 1053 1106 1115 1204 1245 1339 1343 1393 1402 1404 1416 1420 1509 1700 2906 2925 2954 2971 3122 3133 3141 3148 3157", "to_the_nearest_spectators_Å": ["H16–H(l) 1.99", "O22–H(l) 2.13", "C21–N(l) 2.81"], "structure_Å": "Ru1 0.00 0.00 2.46; C2 1.62 -1.40 2.94; H3 1.59 -1.49 4.04; H4 2.56 -0.89 2.69; C5 1.58 -2.79 2.33; H6 1.03 -2.30 1.02; H7 0.63 -3.32 2.55; H8 2.41 -3.42 2.68; C9 -0.55 1.72 3.90; H10 -0.10 2.71 3.83; C11 -0.02 0.63 4.63; H12 0.89 0.63 5.22; C13 -0.91 -0.49 4.46; H14 -0.80 -1.48 4.90; C15 -1.99 -0.06 3.63; H16 -2.80 -0.70 3.30; C17 -1.76 1.30 3.26; H18 -2.39 1.91 2.62; C19 -0.73 -1.27 1.13; O20 -1.68 -2.06 1.09; C21 1.29 0.95 1.33; O22 2.37 1.58 1.39; Ru(s) -0.32 1.66 0.03; Ru(s) 0.77 -0.72 -0.03; Ru(s) 2.22 -3.13 0.14; Ru(s) -2.29 -2.44 -1.01; Ru(s) 2.15 1.46 -0.87; H(l) -3.97 -0.34 1.74; H(l) 4.17 2.61 0.87; N(l) -0.07 3.38 1.01"}}, "notes": ["Ru(C2H5)Cp(CO)2* is bound differently on the clean face (Ru to 4 Ru; C to 1 Ru (×4); O to 1 Ru (×2); C to 3 Ru), so the two faces' values are of unlike states.", "In RPBE the reactant lies above the free molecule at this structure, so barriers and rates from that state mean little there."], "run_times": ["a search for a fragment's layers with the learned potential PET-MAD (170 atoms): 4,888 s on 16 vCPUs (AMD EPYC).", "anneals by molecular dynamics, and relaxations with a learned potential, and not DFT (130 atoms): 36 s on one shared H100.", "relaxations with a learned potential, and not DFT (130 atoms): 1 s on one shared H100.", "rev-vdW-DF2 relaxation of a slab in our DFT code, 4 runs (130 atoms): 143 to 229 s each on 16 vCPUs (AMD EPYC).", "rev-vdW-DF2 single point on a slab in our DFT code, with a search for lower electronic states, 4 runs (130 to 152 atoms): 70 to 1,562 s each on 16 vCPUs (AMD EPYC, Intel Xeon).", "a search for a fragment's poses with the learned potential PET-MAD (122 atoms): 2,779 s on 16 vCPUs (AMD EPYC).", "a search for a step's saddles with the learned potential PET-MAD, 2 runs (122 to 152 atoms): 2,142 to 2,607 s each on 16 vCPUs (Intel Xeon).", "a search for a fragment's poses among spectators with the learned potential PET-MAD (152 atoms): 1,958 s on 16 vCPUs (AMD EPYC).", "rev-vdW-DF2 search for a saddle and its ends in our DFT code, with the learned potential PET-MAD choosing the steps (152 atoms): 2,448 s on 16 vCPUs (Intel Xeon).", "r²SCAN+rVV10 single point on a slab in our DFT code, with a search for lower electronic states, 2 runs (130 to 152 atoms): 391 to 533 s each on 16 vCPUs (AMD EPYC, Intel Xeon).", "optB88-vdW single point on a slab in our DFT code, with a search for lower electronic states, 2 runs (130 to 152 atoms): 79 to 124 s each on 16 vCPUs (AMD EPYC).", "RPBE single point on a slab in our DFT code, with a search for lower electronic states, 2 runs (130 to 152 atoms): 73 to 90 s each on 16 vCPUs (AMD EPYC, Intel Xeon).", "rev-vdW-DF2 force constants of an adsorbate by finite differences in our DFT code, 4 runs (152 atoms): 1,289 to 3,072 s each on 16 vCPUs (AMD EPYC, Intel Xeon)."]}